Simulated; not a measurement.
{"formula": "Cs2HfF6", "space_group": "P-3m1", "property": "relaxed structure and ground state", "method": {"name": "r²SCAN", "program": "dft", "spin_orbit_shift_from": {"band gap": "r²SCAN+SOC", "formation energy": "r²SCAN+SOC"}, "in_general": "The crystal is relaxed with density functional theory in a plane-wave PAW code, using r²SCAN, a meta-GGA functional, with spin. DFT starts from a learned potential's guess (PET-MAD or PET-OMat) where that lies near the starting structure, and from the starting structure too where the guess goes far. A few collinear magnetic orders are tried wherever a moment survives, and the relaxation keeps the starting symmetry unless such an order lowers it. All this is at 0 K, for perfectly ordered crystals, without zero-point energy, spin–orbit coupling, a Hubbard U or long-range dispersion forces.", "caveats": ["In tests, the formation energies of hafnium's oxides and nitrides differed by up to 0.07 eV per atom between programs that used the same functional."]}, "values": {"volume_Å3_per_atom": 19.54, "density_g_per_cm3": 5.27, "formation_energy_eV_per_atom": -3.718, "cohesive_energy_eV_per_atom": 5.16, "band_gap_eV": 8.27, "least_direct_gap_eV": 8.27, "formation_energy_with_spin_orbit_eV_per_atom": -3.717, "band_gap_with_spin_orbit_eV": 8.22, "magnetic_order": "none"}, "structure": {"cell": {"a": 6.382, "c": 4.986}, "sites": [["Cs", "2d", "1/3", "2/3", 0.3032], ["Hf", "1a", 0, 0, 0], ["F", "6i", 0.1513, 0.8487, 0.7779]], "relaxed_in": "r²SCAN", "starting_structure": "a measured one from the Crystallography Open Database", "before_relaxation": {"space_group": "P-3m1", "cell": {"a": 6.39, "c": 5}, "sites": [["Cs", "2d", "1/3", "2/3", 0.308], ["Hf", "1a", 0, 0, 0], ["F", "6i", 0.16, 0.84, 0.802]]}}, "measured": ["Measured at an unlisted temperature: a = 6.390 Å and c = 5.000 Å (Bode and Teufer, Zeitschrift für anorganische und allgemeine Chemie 283, 18, 1956; COD 1534289). The relaxed volume is 0.5% smaller. In the measured cell, the relaxed fractional coordinates put every atom within 0.16 Å of its measured place."], "notes_on_the_results": {"notes": ["Relaxed Cs₂HfF₆: space group P-3m1, 9 atoms in the primitive cell, 19.54 Å³ per atom, 5.27 g/cm³", "Neighbours: Cs has 12 F (3 at 3.11, 6 at 3.22 and 3 at 3.30 Å) [CsF₁₂ anticuboctahedron]. Hf has 6 F at 2.01 Å [HfF₆ octahedron]. F has 1 Hf at 2.01 Å and 4 Cs (1 at 3.11, 2 at 3.22 and 1 at 3.30 Å). The shortest Cs–Hf distance is 3.98 Å.", "DFT ends in this structure both from the starting structure and from a learned potential's guess.", "Formation energy: −3.718 eV per atom, from bcc Cs (space group Im-3m), hcp Hf (space group P6_3/mmc) and F₂ molecules.", "Magnetism: no moments survive from a start with parallel spins.", "Band gap (r²SCAN): 8.27 eV, direct, at Γ. The valence bands are as high at a point near k = (0.06, 0.06, 0), to within 0.01 eV. Here k is in the reciprocal axes of the conventional cell.", "Band gap in r²SCAN, with spin–orbit coupling: 8.22 eV, against 8.27 eV without it. With it the gap is direct, or nearly so.", "In r²SCAN the coupling raises the formation energy by 0.001 eV per atom, to −3.717."]}, "run_times": {"this_calculation": ["r²SCAN single point, 4 runs (9 atoms): from 2 s (36 k-points) to 6 s (60 k-points, spin-polarised) on 4 vCPUs (AMD EPYC), summing to 19 s.", "r²SCAN relaxation, 2 runs (9 atoms, 4 steps): 7 s (36 k-points) and 10 s (60 k-points) on 4 vCPUs (AMD EPYC).", "r²SCAN single point with band energies, 2 runs (9 atoms, 60 k-points): 5 s (bands at 27 k-points) and 6 s (bands at 69 k-points) on 4 vCPUs (AMD EPYC).", "r²SCAN+SOC single point with band energies (9 atoms, 36 k-points, bands at 11 k-points): 21 s on 4 vCPUs (AMD EPYC).", "Together these used 4.5 vCPU-minutes."]}}